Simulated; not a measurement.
{"formula": "C11H19ClN2Pd", "space_group": "P-1", "property": "electric field gradients and quadrupole couplings", "method": {"name": "r²SCAN+rVV10", "program": "dft", "known_error": "In our tests on 74 crystals, 83 quadrupole couplings of various elements lay typically 10% from the measured ones, and within 25% four times in five, though small ones can be far off."}, "notes": ["The gradients are for atoms at rest. Vzz is the tensor's principal value of largest size. A coupling is the size of eQVzz/h, for the isotope's tabulated quadrupole moment Q (Stone, IAEA, INDC(NDS)-0833, 2021). A site's number counts its element's sites in the structure's order.", "Our tests had no ²H, and no ¹⁴N in a molecule. Where water or a CH₃, NH₃ or NH₄ group turns, a measured coupling is an average, and can be far smaller.", "The remaining notes are on the crystal's structure and ground state.", "In a crystal of molecules, the gap in r²SCAN+rVV10 was typically 35 to 45% narrower than by G₀W₀ in our tests."], "caution": "Some of these results are doubtful; see the notes after them.", "structure": {"cell": {"a": 7.688, "b": 8.198, "c": 10.283, "alpha": 90.22, "beta": 86.87, "gamma": 66.58}, "sites": [["N", "2i", 0.0723, 0.2295, 0.3966], ["N", "2i", 0.1894, 0.3186, 0.1657], ["H", "2i", 0.0403, 0.8577, 0.8574], ["H", "2i", 0.0664, 0.6761, 0.424], ["H", "2i", 0.1246, 0.0932, 0.0056], ["H", "2i", 0.1445, 0.9264, 0.12], ["H", "2i", 0.1329, 0.6568, 0.203], ["H", "2i", 0.1352, 0.0614, 0.6953], ["H", "2i", 0.1706, 0.3416, 0.0686], ["H", "2i", 0.3036, 0.584, 0.5203], ["H", "2i", 0.2665, 0.5787, 0.0538], ["H", "2i", 0.3144, 0.3626, 0.5324], ["H", "2i", 0.3371, 0.3801, 0.3093], ["H", "2i", 0.3853, 0.046, 0.1509], ["H", "2i", 0.3761, 0.6286, 0.1864], ["H", "2i", 0.3687, 0.6664, 0.8323], ["H", "2i", 0.3986, 0.8132, 0.5704], ["H", "2i", 0.4371, 0.4427, 0.6412], ["H", "2i", 0.4542, 0.8494, 0.3319], ["H", "2i", 0.4068, 0.8644, 0.8177], ["H", "2i", 0.4652, 0.7403, 0.9617], ["Pd", "2i", 0.0776, 0.5609, 0.7116], ["C", "2i", 0.0469, 0.2136, 0.5252], ["C", "2i", 0.1081, 0.0682, 0.1088], ["C", "2i", 0.1604, 0.066, 0.5911], ["C", "2i", 0.2176, 0.0992, 0.329], ["C", "2i", 0.2385, 0.1272, 0.1855], ["C", "2i", 0.2739, 0.5741, 0.1598], ["C", "2i", 0.3093, 0.4793, 0.5872], ["C", "2i", 0.3069, 0.9305, 0.5219], ["C", "2i", 0.3364, 0.383, 0.2027], ["C", "2i", 0.337, 0.9487, 0.3892], ["C", "2i", 0.4644, 0.7302, 0.8557], ["Cl", "2i", 0.2422, 0.3246, 0.8422]], "relaxed_in": "r²SCAN+rVV10", "starting_structure": "a measured one from the Crystallography Open Database"}, "values": {"sites": {"N1": {"Vzz_1e21_V_per_m2": -4.63, "asymmetry": 0.04, "isotope": "14N", "quadrupole_coupling_size_MHz": 2.29, "highest_NQR_line_MHz": 1.74}, "N2": {"Vzz_1e21_V_per_m2": -7.07, "asymmetry": 0.37, "isotope": "14N", "quadrupole_coupling_size_MHz": 3.49, "highest_NQR_line_MHz": 2.94}, "H1": {"Vzz_1e21_V_per_m2": 2.75, "asymmetry": 0.03, "isotope": "2H", "quadrupole_coupling_size_MHz": 0.19, "highest_NQR_line_MHz": 0.144}, "H2": {"Vzz_1e21_V_per_m2": 2.84, "asymmetry": 0.08, "isotope": "2H", "quadrupole_coupling_size_MHz": 0.196, "highest_NQR_line_MHz": 0.151}, "H3": {"Vzz_1e21_V_per_m2": 2.74, "asymmetry": 0.04, "isotope": "2H", "quadrupole_coupling_size_MHz": 0.189, "highest_NQR_line_MHz": 0.144}, "H4": {"Vzz_1e21_V_per_m2": 2.81, "asymmetry": 0.03, "isotope": "2H", "quadrupole_coupling_size_MHz": 0.194, "highest_NQR_line_MHz": 0.147}, "H5": {"Vzz_1e21_V_per_m2": 2.79, "asymmetry": 0.04, "isotope": "2H", "quadrupole_coupling_size_MHz": 0.193, "highest_NQR_line_MHz": 0.146}, "H6": {"Vzz_1e21_V_per_m2": 2.89, "asymmetry": 0.07, "isotope": "2H", "quadrupole_coupling_size_MHz": 0.2, "highest_NQR_line_MHz": 0.153}, "H7": {"Vzz_1e21_V_per_m2": 3.12, "asymmetry": 0.15, "isotope": "2H", "quadrupole_coupling_size_MHz": 0.215, "highest_NQR_line_MHz": 0.169}, "H8": {"Vzz_1e21_V_per_m2": 2.89, "asymmetry": 0.03, "isotope": "2H", "quadrupole_coupling_size_MHz": 0.2, "highest_NQR_line_MHz": 0.151}, "H9": {"Vzz_1e21_V_per_m2": 2.73, "asymmetry": 0.04, "isotope": "2H", "quadrupole_coupling_size_MHz": 0.189, "highest_NQR_line_MHz": 0.143}, "H10": {"Vzz_1e21_V_per_m2": 2.87, "asymmetry": 0.03, "isotope": "2H", "quadrupole_coupling_size_MHz": 0.199, "highest_NQR_line_MHz": 0.15}, "H11": {"Vzz_1e21_V_per_m2": 2.63, "asymmetry": 0.04, "isotope": "2H", "quadrupole_coupling_size_MHz": 0.182, "highest_NQR_line_MHz": 0.138}, "H12": {"Vzz_1e21_V_per_m2": 2.6, "asymmetry": 0.03, "isotope": "2H", "quadrupole_coupling_size_MHz": 0.18, "highest_NQR_line_MHz": 0.136}, "H13": {"Vzz_1e21_V_per_m2": 2.77, "asymmetry": 0.04, "isotope": "2H", "quadrupole_coupling_size_MHz": 0.191, "highest_NQR_line_MHz": 0.145}, "H14": {"Vzz_1e21_V_per_m2": 2.71, "asymmetry": 0.03, "isotope": "2H", "quadrupole_coupling_size_MHz": 0.187, "highest_NQR_line_MHz": 0.142}, "H15": {"Vzz_1e21_V_per_m2": 2.86, "asymmetry": 0.04, "isotope": "2H", "quadrupole_coupling_size_MHz": 0.198, "highest_NQR_line_MHz": 0.15}, "H16": {"Vzz_1e21_V_per_m2": 2.9, "asymmetry": 0.03, "isotope": "2H", "quadrupole_coupling_size_MHz": 0.2, "highest_NQR_line_MHz": 0.152}, "H17": {"Vzz_1e21_V_per_m2": 2.73, "asymmetry": 0.06, "isotope": "2H", "quadrupole_coupling_size_MHz": 0.189, "highest_NQR_line_MHz": 0.145}, "H18": {"Vzz_1e21_V_per_m2": 2.79, "asymmetry": 0.02, "isotope": "2H", "quadrupole_coupling_size_MHz": 0.193, "highest_NQR_line_MHz": 0.146}, "H19": {"Vzz_1e21_V_per_m2": 2.75, "asymmetry": 0.02, "isotope": "2H", "quadrupole_coupling_size_MHz": 0.19, "highest_NQR_line_MHz": 0.143}, "Pd": {"Vzz_1e21_V_per_m2": null}, "C1": {"Vzz_1e21_V_per_m2": -2.87, "asymmetry": 0.99}, "C2": {"Vzz_1e21_V_per_m2": 1.04, "asymmetry": 0.12}, "C3": {"Vzz_1e21_V_per_m2": 2.94, "asymmetry": 0.08}, "C4": {"Vzz_1e21_V_per_m2": -2.7, "asymmetry": 0.9}, "C5": {"Vzz_1e21_V_per_m2": 2.16, "asymmetry": 0.52}, "C6": {"Vzz_1e21_V_per_m2": 0.69, "asymmetry": 0.12}, "C7": {"Vzz_1e21_V_per_m2": 0.46, "asymmetry": 0.71}, "C8": {"Vzz_1e21_V_per_m2": 3.78, "asymmetry": 0.06}, "C9": {"Vzz_1e21_V_per_m2": 2.61, "asymmetry": 0.19}, "C10": {"Vzz_1e21_V_per_m2": 2.98, "asymmetry": 0.15}, "C11": {"Vzz_1e21_V_per_m2": 0.54, "asymmetry": 0.39}, "Cl": {"Vzz_1e21_V_per_m2": 14.4, "asymmetry": 0.09, "Vzz_axis": "towards a neighbouring Pd", "isotope": "35Cl", "quadrupole_coupling_size_MHz": 28.4, "highest_NQR_line_MHz": 14.2}}}, "ground_state": {"method": "r²SCAN+rVV10", "program": "dft", "energy_above_hull_meV_per_atom": 135, "magnetic_order": "none"}, "notes_on_the_results": {"notes": ["In 10²¹ V/m², Vzz comes out as −2.54 (asymmetry 0.87) at Pd. That isn't given as a value, since it's what is left of large parts that cancel, on which our codes have disagreed.", "By Löwdin's projections, Cl's p orbital along the axis of Vzz holds 1.70 electrons, and the two across it 1.94 each on average. These counts move charge from anions to cations, so they compare only between sites with like neighbours, and to about 0.03 electron. In our tests such counts followed large changes of a gradient, but not always those of about 10%.", "Where the asymmetry is near 1, Vzz's sign and axis say little.", "The remaining notes are on the crystal's structure and ground state.", "Its volume ends 8% smaller than in the measured structure from which it began. The calculation leaves out thermal and zero-point expansion."]}, "run_times": {"this_property": ["r²SCAN+rVV10 single point with electric field gradients (68 atoms, 75 k-points): 39 s on 16 vCPUs (Intel Xeon).", "r²SCAN+rVV10 single point (68 atoms, 75 k-points): 58 s on 16 vCPUs (Intel Xeon).", "Together these used 26 vCPU-minutes."]}}